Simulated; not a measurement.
{"formula": "CaLaPd2Zn2", "space_group": "P-3m1", "property": "orbital make-up of the electronic states", "method": {"name": "r²SCAN, with Löwdin's projections of the states", "program": "our DFT code", "known_error": "In our tests on 61 crystals, our DFT code and VASP agreed within 0.05 eV on a centre and 1 point on a share nine times in ten, but another choice of orbitals often changes a share by 10 to 60% of itself, and typically moves a centre by 0.1 eV, or by 0.3 for an early metal's d and 0.7 for a metal's p."}, "notes": ["Our DFT code projects the states on free atoms' orbitals, made orthogonal by Löwdin's method, and our own script averages over energy, so counts and shares are approximate.", "A shell's centre is the mean energy of the middle 80% of its filled states, over all its element's atoms, and its marks are the means around their 10% and 90% points. Its count includes its share of the bonds, so a formally empty shell has one too.", "In our tests against measurement (in arXiv:1505.05245 and arXiv:2007.11150), r²SCAN put the d states of Zn and Cd 1.6 to 3.2 eV too high.", "Energies are from the Fermi level, and states are counted down to −12 eV, or −17 for La 5d and Zn 3d. A shell may have gaps between its marks, so its centre is a mean and needn't be a level. Weight in a distant band can pull a mark far out, and the centre too.", "Densities of states are of both spins, and are converged to about 5%, except beside narrow peaks and in dips. Those at the Fermi level are averaged over about 0.1 eV, so beside a steep edge they take in its tail.", "The empty d shell of Ca is projected on for the shares, and not for the counts.", "The d shells of Ca and La are wide enough to take in part of the neighbours' states, so their weight in the filled states and at the Fermi level can be too high.", "The f shell of La is empty in the free atom, so its count is mixed in from other states, and its weight in the filled states and at the Fermi level depends much on the projection."], "caution": "Some of these results are doubtful; see the notes after them.", "values": {"filled_shells": {"La 5d": {"electrons_per_atom": 2.3, "centre_eV": -2.29, "lower_mark_eV": -5.2, "upper_mark_eV": -0.2}, "La 4f": {"electrons_per_atom": 0.2, "centre_eV": -2.02, "lower_mark_eV": -4.4, "upper_mark_eV": -0.2}, "Pd 4d": {"electrons_per_atom": 9.5, "centre_eV": -3.15, "lower_mark_eV": -4.1, "upper_mark_eV": -2.5}, "Zn 3d": {"electrons_per_atom": 10.0, "centre_eV": -7.42, "lower_mark_eV": -7.5, "upper_mark_eV": -7.4}}, "states_at_the_fermi_level_per_eV_per_atom": 0.74, "mean_states_per_eV_per_atom_in_ranges_from_the_fermi_level": {"−1.5 to 0 eV": 0.36, "−0.3 to 0 eV": 0.6, "0 to 0.3 eV": 0.6, "0 to 1.5 eV": 0.73}, "shares_at_the_fermi_level_percent": {"La 5d": 36, "Ca 3d": 12, "Pd 4d": 8, "La 4f": 2, "the rest": 42}, "states_at_the_fermi_level_per_eV_per_atom_of_its_element": {"Ca 3d": 0.53, "La 5d": 1.59, "La 4f": 0.092, "Pd 4d": 0.17, "Zn 3d": 0.008}}, "structure": {"cell": {"a": 4.414, "c": 7.768}, "sites": [["Ca", "1a", 0, 0, 0], ["La", "1b", 0, 0, 0.5], ["Pd", "2d", "1/3", "2/3", 0.2519], ["Zn", "2d", "1/3", "2/3", 0.7646]], "relaxed_in": "r²SCAN", "starting_structure": "a calculated one from the Alexandria database"}, "ground_state": {"method": "r²SCAN", "program": "our DFT code", "energy_above_hull_meV_per_atom": 38, "magnetic_order": "none"}, "notes_on_the_results": {"notes": ["Within 1.5 eV of the Fermi level the density of states, per eV and atom and averaged over about 0.1 eV, is highest (1.00) at +0.90 eV. It stays above half of that from −0.23 to +1.38 eV. Within 1.5 eV of the Fermi level it is lowest (0.26) at −0.80 eV.", "The rest of the states lies in shells that aren't named, such as most elements' outer s, or in no orbital, as between the atoms. At the Fermi level it is so large that the named shells are a poor description. Most metals' empty p shells aren't projected on, so their neighbours' counts and shares take in part of that weight."]}, "run_times": {"this_property": ["Our DFT code, r²SCAN single point with density of states, 2 runs (6 atoms, 405 k-points, 2,601-point k-mesh for the density of states): 13 to 14 s each on 16 vCPUs (AMD EPYC).", "Of these, the runs added for the analysis of the shells (methods run: r²SCAN) used 3.5 vCPU-minutes.", "Of these, the runs added for the analysis of the Fermi level (methods run: r²SCAN) used 3.7 vCPU-minutes.", "A calculation may also rest on runs that weren't added for it."]}}